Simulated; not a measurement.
{"formula": "Sc4HfZr3", "space_group": "Pmn2_1", "property": "electric field gradients and quadrupole couplings", "method": {"name": "r²SCAN", "program": "dft", "known_error": "In our tests on 74 crystals, 83 quadrupole couplings of various elements lay typically 10% from the measured ones, and within 25% four times in five, though small ones can be far off."}, "notes": ["The gradients are for atoms at rest. Vzz is the tensor's principal value of largest size. A coupling is the size of eQVzz/h, for the isotope's tabulated quadrupole moment Q (Stone, IAEA, INDC(NDS)-0833, 2021). A site's number counts its element's sites in the structure's order.", "Spin–orbit coupling is left out, which can move the gradients at and beside Hf. In our tests it moved some heavy elements' by next to nothing, and Bi's in Bi₂Se₃ by over half."], "caution": "Some of these results are doubtful; see the notes after them.", "values": {"sites": {"Sc1": {"Vzz_1e21_V_per_m2": 2.6, "asymmetry": 0.58, "Vzz_axis": "along a", "isotope": "45Sc", "quadrupole_coupling_size_MHz": 13.8, "highest_NQR_line_MHz": 2.86}, "Sc2": {"Vzz_1e21_V_per_m2": 2.55, "asymmetry": 0.62, "Vzz_axis": "along a", "isotope": "45Sc", "quadrupole_coupling_size_MHz": 13.6, "highest_NQR_line_MHz": 2.79}, "Sc3": {"Vzz_1e21_V_per_m2": 2.43, "asymmetry": 0.64, "Vzz_axis": "along a", "isotope": "45Sc", "quadrupole_coupling_size_MHz": 12.9, "highest_NQR_line_MHz": 2.66}, "Hf": {"Vzz_1e21_V_per_m2": 8.21, "asymmetry": 0.8, "isotope": "177Hf", "quadrupole_coupling_size_MHz": 669, "highest_NQR_line_MHz": 134}, "Zr1": {"Vzz_1e21_V_per_m2": 4.86, "asymmetry": 0.44, "isotope": "91Zr", "quadrupole_coupling_size_MHz": 20.7, "highest_NQR_line_MHz": 5.99}, "Zr2": {"Vzz_1e21_V_per_m2": 4.16, "asymmetry": 0.56, "isotope": "91Zr", "quadrupole_coupling_size_MHz": 17.7, "highest_NQR_line_MHz": 5.04}}}, "structure": {"cell": {"a": 10.221, "b": 6.636, "c": 5.625}, "sites": [["Sc", "2a", 0, 0.1317, 0], ["Sc", "2a", 0, 0.8665, 0.4971], ["Sc", "4b", 0.2486, 0.8677, 0.8524], ["Hf", "2a", 0, 0.6162, 0.0116], ["Zr", "2a", 0, 0.3832, 0.5109], ["Zr", "4b", 0.2498, 0.3845, 0.8369]], "relaxed_in": "r²SCAN", "starting_structure": "a calculated one from the Alexandria database"}, "ground_state": {"method": "r²SCAN", "program": "dft", "energy_above_hull_meV_per_atom": 28, "magnetic_order": "none"}, "notes_on_the_results": {"notes": ["At Hf, Zr1 and Zr2, a coarser mesh of k-points may change the gradient by up to a quarter, or by 0.04 × 10²¹ V/m² where it is small."]}, "run_times": {"this_property": ["r²SCAN single point with electric field gradients, 2 runs (16 atoms): 31 s (240 k-points) and 54 s (480 k-points) on 16 vCPUs (AMD EPYC)."]}}